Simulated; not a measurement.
{"formula": "Sc5NiPd4", "space_group": "P4/mmm", "property": "relaxed structure and formation energy", "method": {"name": "r²SCAN", "program": "dft", "known_error": "On alloys and other crystals with few anions or none in our tests, it missed measured formation enthalpies by 0.05 eV per atom and volumes by 1.5% on average. Its competing phases and elements may have used any of our builds. Put on one zero, their energies agreed within 0.13 meV per atom in nine of ten, but about one magnetic run in fifty ended in another state."}, "notes": ["A learned potential took the relaxation's first steps, and DFT finished it. No distortion of lower symmetry was looked for, except any that an order of spins or orbitals brings, so the crystal may be unstable against one.", "The hull is built from a list of measured and predicted phases of these elements, in the same method. Most of those were relaxed by a learned potential and then loosely by DFT, which in a few left the potential's cell as it was.", "In our tests the cohesive energies of 22 transition metals missed by 0.4 eV per atom on average, and a compound carries its elements' errors in proportion.", "The states at the Fermi level are averaged over about 0.1 eV.", "A label such as Sc1 counts that element's sites, in the structure's order.", "The formation energy is relative to hcp Sc (ferromagnetic in r²SCAN, unlike the real metal; the moments lower that metal by about 40 meV per Sc atom), ferromagnetic fcc Ni and fcc Pd (ferromagnetic in r²SCAN, unlike the real metal; the moments lower that metal by about 10 meV per Pd atom).", "Our list of phases has no other structure of this formula, so none was compared."], "values": {"formation_energy_eV_per_atom": -0.816, "energy_above_hull_meV_per_atom": 4, "cohesive_energy_eV_per_atom": 4.94, "band_gap_eV": 0.0, "states_at_fermi_level_per_eV_per_atom": 0.6, "unenhanced_sommerfeld_coefficient_mJ_per_K2_per_mol_of_atoms": 1.41, "density_g_per_cm3": 6.76, "volume_Å3_per_atom": 17.43, "magnetic_order": "none", "dimensions_of_bonding": 3, "is_polar": false, "nearest_neighbours_Å": {"Sc–Ni": 2.76, "Sc–Pd": 2.84}, "neighbours": {"Sc1": "8 Pd at 2.85 Å and 6 Sc (4 at 3.26 and 2 at 3.34 Å)", "Sc2": "8 Pd at 2.84 Å and 6 Sc (4 at 3.26 and 2 at 3.34 Å)", "Sc3": "4 Ni at 2.76 Å, 4 Pd at 2.85 Å and 6 Sc (1 at 3.05, 4 at 3.26 and 1 at 3.34 Å)", "Ni": "8 Sc at 2.76 Å and 2 Pd at 3.21 Å", "Pd1": "8 Sc (4 at 2.84 and 4 at 2.85 Å) and 6 Pd (4 at 3.26, 1 at 3.32 and 1 at 3.35 Å)", "Pd2": "8 Sc (4 at 2.84 and 4 at 2.85 Å), 1 Ni at 3.21 Å and 5 Pd (4 at 3.26 and 1 at 3.32 Å)"}, "shortest_distances_of_other_pairs_Å": {"Ni–Ni": 3.26}, "lowest_mixture_of_other_formulas": [{"formula": "ScPd", "space_group": "Pm-3m", "share_of_atoms": 0.8, "formation_energy_eV_per_atom": -0.908, "structure_is_from": "the Materials Project"}, {"formula": "ScNi", "space_group": "Pm-3m", "share_of_atoms": 0.2, "formation_energy_eV_per_atom": -0.466, "structure_is_from": "the Materials Project"}], "energy_above_that_mixture_meV_per_atom": 4}, "structure": {"cell": {"a": 3.259, "c": 16.408}, "sites": [["Sc", "1a", 0, 0, 0], ["Sc", "2g", 0, 0, 0.2033], ["Sc", "2g", 0, 0, 0.407], ["Ni", "1d", 0.5, 0.5, 0.5], ["Pd", "2h", 0.5, 0.5, 0.102], ["Pd", "2h", 0.5, 0.5, 0.3045]], "relaxed_in": "r²SCAN", "before_relaxation": {"source": "a calculated one from the Alexandria database", "space_group": "P4/mmm", "cell": {"a": 3.246, "c": 16.864}, "sites": [["Sc", "1a", 0, 0, 0], ["Sc", "2g", 0, 0, 0.2043], ["Sc", "2g", 0, 0, 0.4078], ["Ni", "1d", 0.5, 0.5, 0.5], ["Pd", "2h", 0.5, 0.5, 0.102], ["Pd", "2h", 0.5, 0.5, 0.3042]]}}, "notes_on_the_results": {"notes": ["The relaxed crystal is itself among the listed phases, one from Alexandria.", "No lower state came from starting with parallel or opposed spins."]}, "run_times": {"relaxation_and_ground_state": ["The learned potential PET-OMat, first guess at the structure, which DFT may not use (10 atoms): 9 s on 4 vCPUs (AMD EPYC).", "r²SCAN single point, 6 runs (10 atoms): from 10 s (256 k-points, light settings) to 23 s (256 k-points, spin-polarised, light settings) on 4 vCPUs (AMD EPYC), summing to 97 s.", "r²SCAN single point, 4 runs (20 atoms, 128 k-points, spin-polarised, light settings): 18 to 24 s each on 16 vCPUs (AMD EPYC), summing to 83 s.", "r²SCAN relaxation, 2 runs (10 atoms, 4 steps): 10 s (256 k-points) and 12 s (484 k-points) on 16 vCPUs (AMD EPYC).", "r²SCAN single point with band energies (10 atoms, 288 k-points, bands at 141 k-points): 15 s on 16 vCPUs (AMD EPYC).", "Together these used 39 vCPU-minutes."]}}